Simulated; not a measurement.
{"formula": "CsMn2P6O18", "space_group": "P-1", "property": "relaxed structure and formation energy", "method": {"name": "r²SCAN+U (U = 1.7 eV on Mn)", "program": "dft", "known_error": "On oxides and halides with a U in our tests, it missed measured formation enthalpies by 0.03 eV per atom and volumes by 1% on average. Its competing phases and elements may have used any of our builds. Put on one zero, their energies agreed within 0.13 meV per atom in nine of ten, but about one magnetic run in fifty ended in another state."}, "notes": ["The hull is built from a list of measured and predicted phases of these elements, in the same method. Most of those were relaxed by a learned potential and then loosely by DFT, which in a few left the potential's cell as it was.", "The energies of the metals with a U, and of O₂, F₂ and Cl₂, each have a shift that is fitted to measured formation enthalpies.", "A label such as Mn1 counts that element's sites, in the structure's order.", "The formation energy is relative to bcc Cs, Mn's fitted energy, black P (measured enthalpies usually start from red P or else from white P, which lies higher) and O₂'s fitted energy.", "Its gap is called direct or indirect in the zone of the magnetic cell, which is twice as large as the crystal's primitive cell and folds its bands.", "In our tests on oxides of divalent Mn or Ni, the gap in r²SCAN with a U was mostly too narrow, by up to 1.8 eV.", "r²SCAN+U can choose the wrong magnetic order, or give one to a crystal that really has none."], "caution": "Some of these results are doubtful; see the notes after them.", "structure": {"cell": {"a": 5.22, "b": 8.868, "c": 9.16, "alpha": 89.13, "beta": 74.66, "gamma": 74.64}, "sites": [["Cs", "1a", 0, 0, 0], ["Mn", "1e", 0.5, 0.5, 0], ["Mn", "1f", 0.5, 0, 0.5], ["P", "2i", 0.0497, 0.5439, 0.793], ["P", "2i", 0.0941, 0.7614, 0.542], ["P", "2i", 0.4944, 0.2558, 0.7531], ["O", "2i", 0.1447, 0.6033, 0.6307], ["O", "2i", 0.1576, 0.6102, 0.9051], ["O", "2i", 0.1877, 0.2004, 0.4782], ["O", "2i", 0.1901, 0.8815, 0.6079], ["O", "2i", 0.1915, 0.361, 0.7597], ["O", "2i", 0.257, 0.4353, 0.1701], ["O", "2i", 0.3144, 0.6828, 0.3847], ["O", "2i", 0.4362, 0.7047, 0.1045], ["O", "2i", 0.4999, 0.0902, 0.7274]], "relaxed_in": "r²SCAN+U (U = 1.7 eV on Mn)", "before_relaxation": {"source": "a calculated one from the Materials Project", "space_group": "P1", "cell": {"a": 5.294, "b": 9.143, "c": 9.272, "alpha": 89.69, "beta": 73.66, "gamma": 75.3}, "sites": [["Cs", "1a", 0, 0, 0], ["Mn", "1a", 0.496, 0.0073, 0.5093], ["Mn", "1a", 0.4958, 0.5072, 0.0102], ["P", "1a", 0.0551, 0.5549, 0.8006], ["P", "1a", 0.0722, 0.7795, 0.5596], ["P", "1a", 0.4911, 0.267, 0.7592], ["P", "1a", 0.4992, 0.7479, 0.261], ["P", "1a", 0.9182, 0.2348, 0.4608], ["P", "1a", 0.9354, 0.4597, 0.2192], ["O", "1a", 0.1422, 0.6251, 0.6438], ["O", "1a", 0.1593, 0.6161, 0.916], ["O", "1a", 0.1746, 0.8985, 0.6189], ["O", "1a", 0.2057, 0.2016, 0.4665], ["O", "1a", 0.2088, 0.3797, 0.7512], ["O", "1a", 0.2387, 0.448, 0.1816], ["O", "1a", 0.2708, 0.7061, 0.3945], ["O", "1a", 0.4446, 0.7089, 0.1149], ["O", "1a", 0.4704, 0.1088, 0.7376], ["O", "1a", 0.5213, 0.9057, 0.2827], ["O", "1a", 0.5468, 0.306, 0.905], ["O", "1a", 0.7171, 0.3098, 0.6252], ["O", "1a", 0.7515, 0.5675, 0.8386], ["O", "1a", 0.78, 0.6346, 0.2702], ["O", "1a", 0.7837, 0.8135, 0.5555], ["O", "1a", 0.8172, 0.1149, 0.4023], ["O", "1a", 0.832, 0.3994, 0.103], ["O", "1a", 0.8488, 0.3882, 0.3752]]}}, "values": {"formation_energy_eV_per_atom": -2.419, "energy_above_hull_meV_per_atom": 1, "band_gap_eV": 0.55, "gap_is_direct": true, "least_direct_gap_eV": 0.55, "density_g_per_cm3": 3.02, "volume_Å3_per_atom": 14.58, "magnetic_order": "antiferromagnetic", "kind_of_order_is_decided_in_this_method": true, "net_moment_μB_per_formula_unit": 0.0, "dimensions_of_bonding": 3, "is_polar": false, "nearest_neighbours_Å": {"P–O": 1.48, "Mn–O": 1.92, "Cs–O": 3.3}, "neighbours": {"Cs": "12 O (8 at 3.30 to 3.56 and 4 at 4.00 to 4.05 Å) [2 more O at 4.35 Å]", "Mn1": "6 O (2 at 1.92, 2 at 1.97 and 2 at 2.19 Å) [MnO₆ octahedron, uneven bonds]", "Mn2": "6 O (2 at 2.12, 2 at 2.17 and 2 at 2.24 Å) [MnO₆ octahedron]", "P1, P2 and P3": "4 O at 1.48 to 1.62 Å", "O1, O5 and O7": "2 P at 1.57 to 1.62 Å (132 to 140° apart)", "O2, O4 and O8": "1 P at 1.49 to 1.51 Å, 1 Mn at 1.97 to 2.19 Å (P–O–Mn 129 to 130°) and 1 Cs at 3.30 to 3.56 Å", "O3 and O6": "1 P at 1.48 to 1.51 Å and 1 Mn at 1.92 to 2.12 Å (P–O–Mn 130 to 139°)", "O9": "1 P at 1.48 Å, 1 Mn at 2.24 Å (P–O–Mn 121°) and 2 Cs at 3.36 and 4.00 Å"}, "shortest_distances_of_other_pairs_Å": {"Cs–P": 4.1}, "lowest_mixture_of_other_formulas": [{"formula": "Cs3Mn4P12O36", "space_group": "C2/m", "share_of_atoms": 0.679, "formation_energy_eV_per_atom": -2.454, "structure_is_from": "the Materials Project"}, {"formula": "MnP3O9", "space_group": "Pccn", "share_of_atoms": 0.321, "formation_energy_eV_per_atom": -2.347, "structure_is_from": "the Materials Project"}], "energy_above_that_mixture_meV_per_atom": 1}, "notes_on_the_results": {"notes": ["DFT reaches this structure both by itself and after a learned potential has taken the relaxation's first steps. No distortion of lower symmetry was looked for, except any that an order of spins or orbitals brings, so the crystal may be unstable against one.", "The crystal's relaxation began in space group P1 with 27 atoms in the primitive cell, and ended within 0.03 Å of the higher symmetry of space group P-1.", "Through its 6 O, each Mn shares corners with 6 P. Through its 4 O, each P shares corners with 2 Mn and 2 P (P–O–P 132 to 140°). That count leaves out Cs.", "Another structure of this formula, one from the Materials Project in space group C2/m, lies 4 meV per atom above the crystal, which counts as a tie, and has nearly the same volume.", "Occupations of the d shells' natural orbitals, out of 1 for each spin, with U = 1.7 eV on Mn: Mn2, majority 1.00 × 3, 0.99, 0.97 and minority 0.08, 0.07, 0.02 × 3; Mn1, majority 1.00 × 2, 0.99 × 2, 0.44 and minority 0.22, 0.13, 0.08, 0.05, 0.04.", "The electrons with a U may settle in several states, and this is the lowest that a search found in this cell."]}, "run_times": {"relaxation_and_ground_state": ["The learned potential PET-OMat, first guess at the structure, which DFT may not use (27 atoms): 15 s on 4 vCPUs (AMD EPYC).", "r²SCAN+U single point, 23 runs (spin-polarised): from 12 s (27 atoms, 36 k-points) to 1.8 min (27 atoms, 128 k-points) on 16 vCPUs, summing to 16 min.", "r²SCAN+U search for the lowest filling of the orbitals, 2 runs (27 atoms, spin-polarised, light settings): 49 s (8 k-points) and 93 s (12 k-points) on 4 vCPUs (Intel Xeon).", "r²SCAN+U search for the lowest filling of the orbitals (54 atoms, 6 k-points, spin-polarised, light settings): 13 s on 16 vCPUs (AMD EPYC).", "r²SCAN+U relaxation, 8 runs (spin-polarised): from 47 s (27 atoms, 128 k-points, 2 steps) to 4.9 min (54 atoms, 36 k-points, 11 steps) on 16 vCPUs, summing to 21 min.", "r²SCAN+U single point with band energies, 2 runs (54 atoms, 64 k-points, spin-polarised): 2.3 min (bands at 52 k-points) and 4.5 min (bands at 77 k-points) on 16 vCPUs (Intel Xeon).", "Together these used 12 vCPU-hours."]}}